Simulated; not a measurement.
{"formula": "C32H36AsClNO4Rh", "space_group": "P1", "property": "refractive index and optical absorption", "method": {"name": "r²SCAN+rVV10 by independent particles, moved to HSE06's gap, without excitons, local fields, phonons or spin–orbit coupling", "program": "dft", "known_error": "In our tests on three crystals of molecules or rare-gas atoms the refractive index was 6 to 9% too high, partly because their relaxed cells are denser than the measured ones."}, "notes": ["If this gap lies between the filled and the empty d levels of Rh, excitations within that shell can absorb light far below it.", "The onsets rest on HSE06's gap, which is too narrow in such crystals, and leave out excitons, which lower a real edge and so take back much of that error, or reverse it. In our two tests, that gap lay 0.3 and 0.4 eV above the measured edge of absorption.", "Coordinates of k are in the reciprocal axes of the conventional cell.", "The remaining notes are on the crystal's structure and ground state.", "In a crystal of molecules, the gap in r²SCAN+rVV10 was typically 35 to 45% narrower than by G₀W₀ in our tests."], "caution": "The crystal's structure or ground state is in some doubt; see the notes after the results.", "structure": {"cell": {"a": 8.156, "b": 9.393, "c": 10.689, "alpha": 87.83, "beta": 70.53, "gamma": 68.84}, "sites": [["N", "1a", 0.0339, 0.0022, -0.0069], ["H", "1a", 0.0325, 0.6257, 0.8218], ["H", "1a", -0.0116, 0.2123, 0.4739], ["H", "1a", 0.0803, 0.4657, 0.2322], ["H", "1a", 0.0745, 0.1914, 0.2377], ["H", "1a", 0.1057, 0.8925, 0.0076], ["H", "1a", 0.0579, 0.7374, 0.448], ["H", "1a", 0.2218, 0.0012, 0.1703], ["H", "1a", 0.1482, 0.1637, 0.6397], ["H", "1a", 0.2185, 0.6905, 0.6151], ["H", "1a", 0.1762, 0.4873, 0.5127], ["H", "1a", 0.263, 0.906, 0.7101], ["H", "1a", 0.438, 0.3727, 0.9967], ["H", "1a", 0.3084, 0.4187, 0.8862], ["H", "1a", 0.3447, 0.4298, 0.2681], ["H", "1a", 0.3296, 0.3454, 0.6688], ["H", "1a", 0.3991, 0.799, 0.243], ["H", "1a", 0.5034, 0.2402, 0.8572], ["H", "1a", 0.4592, 0.5911, 0.7848], ["H", "1a", 0.4712, 0.8437, 0.8247], ["H", "1a", 0.559, 0.8429, 0.1064], ["H", "1a", 0.5206, 0.6284, 0.4183], ["H", "1a", 0.5616, 0.9828, 0.2856], ["H", "1a", 0.6031, 0.5434, 0.2285], ["H", "1a", 0.6179, 0.984, 0.9098], ["H", "1a", 0.6545, 0.2248, 0.1818], ["H", "1a", 0.6666, 0.5799, 0.0611], ["H", "1a", 0.5751, 0.6575, 0.5575], ["H", "1a", 0.6291, 0.8786, 0.4791], ["H", "1a", 0.6453, 0.148, 0.5839], ["H", "1a", 0.7372, 0.3525, 0.7629], ["H", "1a", 0.7912, 0.959, 0.7509], ["H", "1a", 0.7873, 0.405, 0.4012], ["H", "1a", 0.9275, 0.2281, 0.067], ["H", "1a", 0.8924, 0.506, 0.4631], ["H", "1a", 0.9706, 0.5513, 0.0536], ["H", "1a", 1.02, 0.371, 0.784], ["Rh", "1a", 0.898, 0.7635, 0.2407], ["C", "1a", 0.0548, 0.1263, 0.0526], ["C", "1a", 0.0136, 0.9769, 0.4504], ["C", "1a", 0.0841, 0.0897, 0.1856], ["C", "1a", 0.0382, 0.0976, 0.5042], ["C", "1a", 0.0774, 0.8305, 0.4912], ["C", "1a", 0.2103, 0.1714, 0.9552], ["C", "1a", 0.1275, 0.0711, 0.5979], ["C", "1a", 0.1672, 0.8047, 0.5846], ["C", "1a", 0.193, 0.9246, 0.6374], ["C", "1a", 0.3877, 0.3262, 0.9323], ["C", "1a", 0.3162, 0.4007, 0.4742], ["C", "1a", 0.4092, 0.3667, 0.3374], ["C", "1a", 0.402, 0.322, 0.5622], ["C", "1a", 0.5471, 0.7836, 0.1972], ["C", "1a", 0.5869, 0.5976, 0.79], ["C", "1a", 0.5931, 0.7399, 0.8127], ["C", "1a", 0.5869, 0.2526, 0.2888], ["C", "1a", 0.6054, 0.8589, 0.2878], ["C", "1a", 0.5804, 0.2091, 0.5141], ["C", "1a", 0.6662, 0.6121, 0.1584], ["C", "1a", 0.626, 0.6483, 0.4489], ["C", "1a", 0.6442, 0.7978, 0.4016], ["C", "1a", 0.6742, 0.1742, 0.3771], ["C", "1a", 0.7414, 0.4644, 0.7776], ["C", "1a", 0.7543, 0.7511, 0.8224], ["C", "1a", 0.7555, 0.9071, 0.845], ["C", "1a", 0.8128, 0.5125, 0.3969], ["C", "1a", 0.8653, 0.5738, 0.1526], ["C", "1a", 0.8968, 0.0276, 0.9416], ["C", "1a", 0.9016, 0.475, 0.7892], ["C", "1a", 0.9089, 0.6174, 0.8105], ["C", "1a", 0.9302, 0.5262, 0.2581], ["As", "1a", 0.911, 0.0021, 0.3081], ["O", "1a", 0.2628, 0.2581, 0.0176], ["O", "1a", 0.2722, 0.1378, 0.836], ["O", "1a", 0.7897, 0.1532, 0.9302], ["O", "1a", 0.8922, 0.8931, 0.9057], ["Cl", "1a", 0.2201, 0.6847, 0.1085]], "relaxed_in": "r²SCAN+rVV10", "starting_structure": "a measured one from the Crystallography Open Database"}, "values": {"refractive_index_at_long_wavelengths": 1.76, "electronic_permittivity": 3.1, "refractive_index_at_589_nm": 1.8, "refractive_index_at_589_nm_by_polarisation": {"at 42° from c": 1.73, "at 34° from a": 1.82, "at 45° from b": 1.84}, "birefringence_at_long_wavelengths": 0.1, "birefringence_at_589_nm": 0.11, "abbe_number": 27, "onset_of_direct_absorption_at_1_per_μm_eV": 4.05, "onset_above_band_gap_eV": 0.0, "onset_of_direct_absorption_at_10_per_μm_eV": 4.94, "direct_absorption_at_589_nm_per_μm": 0, "efficiency_of_an_ideal_solar_cell_0.5_μm_thick_by_direct_absorption_percent": 0.0}, "ground_state": {"method": "r²SCAN+rVV10", "program": "dft", "energy_above_hull_meV_per_atom": 195, "magnetic_order": "none"}, "notes_on_the_results": {"notes": ["Every transition is moved up by 1.13 eV, which makes the least direct gap 4.05 eV, as in HSE06. That is also its band gap.", "The transition across r²SCAN+rVV10's least direct gap, at the zone-boundary point k = (0, 0.5, −0.5), is weak: its Kane energy 2|p|²/m is 0.07 eV, as a mean over polarisations. The first transition at that point whose mean Kane energy is 1 eV or more lies 1.78 eV higher.", "Some polarisation reaches 1 per μm at 4.05 eV, and at 4.73 eV all of them do, a spread of 0.67 eV. The first polarisation lies at 17° from c and the last at 52° from c, 47° apart. In between, the strongest absorption falls back to 0.54 per μm, at 4.42 eV.", "Up to 11 eV, the mean ε₂, smoothed by 0.1 eV, has peaks of 1.4 at 5.2 eV, 5.3 at 6.4 eV and 1.7 at 8.0 eV.", "The remaining notes are on the crystal's structure and ground state.", "The crystal's relaxation moved far from the starting structure.", "Its volume ends 8% smaller than in the measured structure from which it began. The calculation leaves out thermal and zero-point expansion."]}, "run_times": {"this_property": ["HSE06 single point with band energies (76 atoms, 12 k-points, bands at 6 k-points): 38 s on 32 vCPUs (AMD EPYC).", "r²SCAN+rVV10 single point with independent-particle optics (76 atoms, 36 k-points, 299 bands, k·p interpolation between the k-points): 66 s on 16 vCPUs (AMD EPYC).", "r²SCAN+rVV10 single point with independent-particle optics (76 atoms, 36 k-points, 1 k-point for the optics, 110 empty bands): 47 s on 16 vCPUs (AMD EPYC).", "Together these used 50 vCPU-minutes."]}}